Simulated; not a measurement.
{"formula": "Li4MnNbW2O12", "space_group": "P1", "property": "electric field gradients and quadrupole couplings", "method": {"name": "r²SCAN+U (U = 1.7 eV on Mn and 3 eV on W)", "program": "dft", "known_error": "In our tests on 74 crystals, none a known magnet or with a U, 83 quadrupole couplings lay typically 10% from the measured ones, but small ones can be far off, and in four salts with nearly degenerate d orbitals Fe's Mössbauer splittings were mostly 1.6 to 3 times too large."}, "notes": ["The gradients are for atoms at rest. Vzz is the tensor's principal value of largest size. A coupling is the size of eQVzz/h, for the isotope's tabulated quadrupole moment Q (Stone, IAEA, INDC(NDS)-0833, 2021). A site's number counts its element's sites in the structure's order.", "Spin–orbit coupling is left out, which can move the gradients at and beside W. In our tests it moved some heavy elements' by next to nothing, and Bi's in Bi₂Se₃ by over half.", "We haven't compared a gradient at W1 and W2 with measurement, so the known error doesn't cover it.", "The gradients are those of the magnetic state, whose order, uneven filling of the orbitals or slight distortion can give a site a gradient or an asymmetry that the structure's symmetry forbids. Where it makes a site's atoms differ, the largest is given. An NQR line leaves out the hyperfine field of that order, which would split it.", "The remaining notes are on the crystal's structure and ground state.", "In our tests on oxides, the gap in r²SCAN with a U missed measured ones by 0.5 eV on average, and was about as often too wide as too narrow.", "r²SCAN+U can choose the wrong magnetic order, or give one to a crystal that really has none."], "caution": "Some of these results are doubtful; see the notes after them.", "values": {"sites": {"Li1": {"Vzz_1e21_V_per_m2": -0.105, "asymmetry": 0.55, "isotope": "7Li", "quadrupole_coupling_size_MHz": 0.102, "highest_NQR_line_MHz": 0.053}, "Li2": {"Vzz_1e21_V_per_m2": 0.188, "asymmetry": 0.53, "isotope": "7Li", "quadrupole_coupling_size_MHz": 0.182, "highest_NQR_line_MHz": 0.095}, "Li3": {"Vzz_1e21_V_per_m2": -0.071, "asymmetry": 0.95, "isotope": "7Li", "quadrupole_coupling_size_MHz": 0.069, "highest_NQR_line_MHz": 0.039}, "Li4": {"Vzz_1e21_V_per_m2": 0.095, "asymmetry": 0.56, "isotope": "7Li", "quadrupole_coupling_size_MHz": 0.091, "highest_NQR_line_MHz": 0.048}, "Mn": {"Vzz_1e21_V_per_m2": -5.16, "asymmetry": 0.13, "isotope": "55Mn", "quadrupole_coupling_size_MHz": 41.2, "highest_NQR_line_MHz": 12.3}, "Nb": {"Vzz_1e21_V_per_m2": 5.21, "asymmetry": 0.61, "Vzz_axis": "at 28° to its shortest bond (to O)", "isotope": "93Nb", "quadrupole_coupling_size_MHz": 40.3, "highest_NQR_line_MHz": 6.52}, "W1": {"Vzz_1e21_V_per_m2": 22.3, "asymmetry": 0.24}, "W2": {"Vzz_1e21_V_per_m2": -45.1, "asymmetry": 0.2}, "O1": {"Vzz_1e21_V_per_m2": 2.44, "asymmetry": 0.56, "isotope": "17O", "quadrupole_coupling_size_MHz": 1.51, "highest_NQR_line_MHz": 0.43}, "O2": {"Vzz_1e21_V_per_m2": 3.07, "asymmetry": 0.63, "isotope": "17O", "quadrupole_coupling_size_MHz": 1.9, "highest_NQR_line_MHz": 0.534}, "O3": {"Vzz_1e21_V_per_m2": 5.99, "asymmetry": 0.03, "isotope": "17O", "quadrupole_coupling_size_MHz": 3.71, "highest_NQR_line_MHz": 1.11}, "O4": {"Vzz_1e21_V_per_m2": 6.88, "asymmetry": 0.07, "isotope": "17O", "quadrupole_coupling_size_MHz": 4.26, "highest_NQR_line_MHz": 1.28}, "O5": {"Vzz_1e21_V_per_m2": 3.05, "asymmetry": 0.44, "isotope": "17O", "quadrupole_coupling_size_MHz": 1.89, "highest_NQR_line_MHz": 0.546}, "O6": {"Vzz_1e21_V_per_m2": 3.78, "asymmetry": 0.78, "isotope": "17O", "quadrupole_coupling_size_MHz": 2.34, "highest_NQR_line_MHz": 0.641}, "O7": {"Vzz_1e21_V_per_m2": -3.78, "asymmetry": 0.88, "isotope": "17O", "quadrupole_coupling_size_MHz": 2.34, "highest_NQR_line_MHz": 0.63}, "O8": {"Vzz_1e21_V_per_m2": -2.92, "asymmetry": 0.73, "isotope": "17O", "quadrupole_coupling_size_MHz": 1.81, "highest_NQR_line_MHz": 0.5}, "O9": {"Vzz_1e21_V_per_m2": 4.93, "asymmetry": 0.58, "isotope": "17O", "quadrupole_coupling_size_MHz": 3.05, "highest_NQR_line_MHz": 0.866}, "O10": {"Vzz_1e21_V_per_m2": 3.68, "asymmetry": 0.85, "isotope": "17O", "quadrupole_coupling_size_MHz": 2.28, "highest_NQR_line_MHz": 0.619}, "O11": {"Vzz_1e21_V_per_m2": 5.99, "asymmetry": 0.4, "isotope": "17O", "quadrupole_coupling_size_MHz": 3.71, "highest_NQR_line_MHz": 1.08}, "O12": {"Vzz_1e21_V_per_m2": 2.84, "asymmetry": 0.63, "isotope": "17O", "quadrupole_coupling_size_MHz": 1.76, "highest_NQR_line_MHz": 0.494}}}, "structure": {"cell": {"a": 5.039, "b": 5.364, "c": 7.585, "alpha": 94.9, "beta": 90.83, "gamma": 90}, "sites": [["Li", "1a", 0, 0, 0], ["Li", "1a", 0.0016, 0.0202, 0.4612], ["Li", "1a", 0.5037, 0.4776, -0.0018], ["Li", "1a", 0.512, 0.4661, 0.4726], ["Mn", "1a", 0.5039, 0.0643, 0.1954], ["Nb", "1a", 0.0023, 0.5481, 0.7174], ["W", "1a", 0.015, 0.5703, 0.2133], ["W", "1a", 0.4965, 0.0445, 0.6933], ["O", "1a", 0.1311, 0.5917, 0.4416], ["O", "1a", 0.184, 0.8989, 0.7542], ["O", "1a", 0.2026, 0.2789, 0.1307], ["O", "1a", 0.3021, 0.7675, 0.1294], ["O", "1a", 0.3293, 0.3995, 0.7563], ["O", "1a", 0.3769, 0.1078, 0.465], ["O", "1a", 0.6379, 0.0951, 0.9175], ["O", "1a", 0.6876, 0.7653, 0.6193], ["O", "1a", 0.7048, 0.3843, 0.2434], ["O", "1a", 0.8133, 0.2669, 0.6194], ["O", "1a", 0.8201, 0.88, 0.2412], ["O", "1a", 0.877, 0.5809, 0.9455]], "relaxed_in": "r²SCAN+U (U = 1.7 eV on Mn and 3 eV on W)", "starting_structure": "a calculated one from the Materials Project"}, "ground_state": {"method": "r²SCAN+U", "program": "dft", "energy_above_hull_meV_per_atom": 35, "magnetic_order": "antiferromagnetic"}, "notes_on_the_results": {"notes": ["By Löwdin's projections, Nb's d orbitals hold 3.05 electrons, and dxy + dx²−y² − (dxz + dyz)/2 − dz² is +0.01, with z along the axis of Vzz. These counts move charge from anions to cations, so they compare only between sites with like neighbours, and to about 0.03 electron. A positive imbalance makes Vzz more positive, but uneven p orbitals, which aren't counted, often outweigh it.", "Where the asymmetry is near 1, Vzz's sign and axis say little.", "The remaining notes are on the crystal's structure and ground state.", "The electrons with a U may settle in several states, and this is the lowest that a search found in this cell."]}, "run_times": {"this_property": ["r²SCAN+U single point with electric field gradients (40 atoms, 96 k-points, spin-polarised): 2.0 min on 16 vCPUs (Intel Xeon).", "r²SCAN+U single point (40 atoms, 96 k-points, spin-polarised): 2.3 min on 16 vCPUs (Intel Xeon).", "Together these used 69 vCPU-minutes."]}}